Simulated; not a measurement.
{"formula": "Cu2SiS3", "space_group": "Cc", "property": "barrier to an ion's migration", "of": {"ion": "Cu", "charge": 1, "mechanism": "vacancy", "path": "the easiest"}, "method": {"name": "HSE06 in a supercell, on paths from nudged elastic bands in the learned potential PET-MAD", "program": "The DFT code, with UPET 0.3.1 and ASE 3.30 for the paths", "known_error": "In our tests on 21 barriers of charged defects in insulators, nearly all of them vacancies, HSE06 missed the measured one by 0.16 eV on average and was too low in 17, where r²SCAN missed by 0.13 eV."}, "notes": ["The barrier is the least energy, above the lowest form of one isolated vacancy, at which the hops that were found join into an endless path. The energy to make the vacancy, its binding to other defects, and zero-point motion are left out.", "The supercell has 60 atoms and repeats every 10.2 Å, with the crystal's lattice held. The vacancy is made by removing Cu⁺, against a uniform background charge, so no polaron goes with it. The lattice is r²SCAN's, and HSE06's own could give another barrier. The potential has no notion of charge, so its own energies may be those of another charge.", "The potential's own figures and the size corrections come from structures that the learned potential PET-MAD relaxed and DFT didn't. The potential was trained on r²SCAN, and has no notion of charge.", "Each energy has its own size correction, for the strain between the defect and its periodic copies, which the potential finds in a cell of 300 atoms.", "HSE06 samples the supercell's whole zone with one special k-point.", "An element's sites are numbered in the order in which the structure lists them.", "The search follows a limited number of forms and hops, and can miss a lower path.", "Fixed settings of the search for hops, unless a run says otherwise: BFGS relaxes the defect's forms to 0.015 eV/Å or for 150 steps, whichever comes first. Each hop is first relaxed halfway along, in up to 5 of the roomiest ways past the atoms in between. Only hops that may bear on a barrier, and a few more, get a band, by one of those ways. Another way gets one only if its middle lies below that band's top, so a lower way can be missed. A band starts with 5 to 9 images between its ends, and has springs of 1 eV/Å² and the improved tangent. FIRE moves it to 0.3 eV/Å or for 25 steps, and then, with its top image climbing and looser limits for the others, to 0.04 eV/Å or for 80 steps. A band that passes a resting place is split there. A top image that hasn't settled is then moved on its own, by BFGS. A hop is given up if its ends relax to other places, if over 0.12 eV/Å is left on its top image, or if an atom jumps over 2.2 Å between images. In a larger cell BFGS relaxes each form and saddle to 0.01 eV/Å or for 110 steps, with a saddle kept from moving along its unstable mode, or along its band if none is found. It counts as lost there if its fastest atom's distance to one of its 4 nearest neighbours changes by over 0.3 Å. Any band still running 120 minutes into the search is stopped, and so is any relaxation at 180 minutes.", "Fixed settings of the denser bands in PET-MAD: up to 12 hops that still have no saddle, and may decide the easiest path or the barrier that was asked for, get such bands from two starts, and keep the lower. Those have 7 to 35 images between their ends, whatever number the run has set, and springs of 5 eV/Å². FIRE moves them whole for up to 250 steps, and only then do their top images climb, by BFGS. They are given up 220 minutes into the search, and in this potential the search's other two limits on time are 180 minutes longer than usual.", "Fixed settings of DFT's correction of a hop: it takes up to 10 quasi-Newton steps, which start from the potential's force constants and move no atom over 0.2 Å. They end once the next is predicted to change the energy by under 0.02 eV, or 0.06 after the last that is allowed, and that change is added. A saddle whose first forces reach 0.15 eV/Å (rms) is also tested by a step off it, if any step is left. HSE06 takes its own such steps after the semilocal functional's, from that one's geometry and force constants wherever it has settled the cell.", "The remaining notes are on the crystal's structure and ground state.", "r²SCAN puts Cu's and Ag's filled d levels too high, so such a compound's gap is typically 0.6 to 1.1 eV too narrow, and can close."], "structure": {"cell": {"a": 6.308, "b": 11.103, "c": 6.288, "beta": 108.32}, "sites": [["Cu", "4a", 0, 0.0875, 0], ["Cu", "4a", 0, 0.2549, 0.4969], ["Si", "4a", 0.0215, 0.4152, 0.0197], ["S", "4a", 0.3716, 0.4158, 0.1168], ["S", "4a", 0.3821, 0.2387, 0.6171], ["S", "4a", 0.387, 0.0758, 0.1442]], "relaxed_in": "r²SCAN", "starting_structure": "a calculated one from the Materials Project"}, "values": {"barrier_eV": 0.61, "path_crosses_the_crystal": "along [1 0 −1]", "hops_calculated_in_DFT": [{"between": "Cu2 and Cu1", "length_Å": 3.64, "direction": "in the bc plane", "saddle_above_the_lowest_form_eV": 0.56}, {"between": "Cu2 and Cu1", "length_Å": 3.61, "saddle_above_the_lowest_form_eV": 0.61}, {"between": "Cu2 and Cu1", "length_Å": 3.67, "direction": "in the bc plane", "saddle_above_the_lowest_form_eV": 0.66}, {"between": "Cu2 and Cu1", "length_Å": 3.6, "saddle_above_the_lowest_form_eV": 0.69}], "energy_above_the_lowest_form_eV": {"Cu2": 0.0, "Cu1": 0.03}, "neighbours_of_the_moving_ion": {"at_the_limiting_saddle": "3 S at 2.26 to 2.57 Å, 2 more S at 2.66 Å and 1 Si at 2.72 Å", "nearest_other_atom_there": "Cu at 2.68 Å", "nearest_S_there_had_they_not_moved": "2.09 to 2.71 Å", "nearest_S_when_it_is_on_its_lattice_site": "4 at 2.27 to 2.33 Å"}, "size_correction_in_the_barrier_eV": -0.02, "by_the_learned_potential_alone": {"barrier_eV": 0.63, "energies_along_the_limiting_hop_without_size_correction_eV": [0.0, 0.15, 0.39, 0.58, 0.65, 0.55, 0.37, 0.15, 0.01], "limiting_hop_bows_by_Å": 0.7}}, "ground_state": {"method": "r²SCAN", "program": "dft", "energy_above_hull_meV_per_atom": 6, "magnetic_order": "none"}, "notes_on_the_results": {"notes": ["As the potential relaxes it, without DFT, the vacancy is lowest at Cu2. It is 0.01 eV higher at Cu1.", "For comparison, r²SCAN by the DFT code puts the limiting saddle 0.66 eV above the same form of the vacancy, with the same correction for the cell's size, where HSE06 has 0.61.", "On the vacancy as r²SCAN had relaxed it, HSE06 found forces of 0.25 eV/Å (rms), and took 1 step, which moved atoms by up to 0.06 Å. On the saddle as r²SCAN had relaxed it, HSE06 found forces of 0.25 eV/Å (rms), and took 1 step, which moved atoms by up to 0.06 Å.", "Of 11 candidate hops, the potential has a finished band for 9. With no correction for the cell's size, it has the limiting hop's top at 0.65 eV. The lowest hops that this calculation left to the potential are one from Cu2 to Cu1, of 3.80 Å along b, with its top at 0.75 eV; one from Cu1 to Cu1, of 3.70 Å in the bc plane, at 0.78 eV; one from Cu2 to Cu2, of 3.69 Å along ⟨101⟩, at 0.80 eV. Those with no finished band include one from Cu2 to Cu1, of 5.23 Å, whose roughly relaxed middle lies at 1.09 eV.", "HSE06's barrier was sought only for the easiest path. In the semilocal functional, the easiest path takes 0.66 eV, and joining hops into one network in all three directions takes 0.76 eV, by a calculation that rests partly on structures which only the potential relaxed.", "In the supercell the potential has 0.65 eV for the saddle that limits its own easiest path, and on the same structures, with no atom moved, a second potential, PET-OMat, has 0.63 eV."]}, "run_times": {"this_property": ["HSE06 single point, 17 runs: from 16 s (12 atoms, 3×3×3 k-mesh) to 55 s (59 atoms, 1 k-point, charged cell) on 16 vCPUs (AMD EPYC), summing to 11 min.", "r²SCAN single point (12 atoms, 3×3×3 k-mesh): 7 s on 4 vCPUs (AMD EPYC).", "The learned potential PET-MAD, relaxations and nudged elastic bands for a vacancy's hops, then single points of the smaller cell in PET-OMat (59 atoms, at least 9 paths, minima and saddles relaxed again with 299 atoms): 4.7 min on 16 vCPUs (Intel Xeon).", "The learned potential PET-MAD, finite-difference Hessian to precondition DFT's steps, 6 runs (59 atoms): 46 to 48 s each on 4 vCPUs (AMD EPYC), summing to 4.7 min.", "r²SCAN single point, 12 runs (59 atoms, 1 k-point, charged cell): 21 to 29 s each on 4 vCPUs (AMD EPYC), summing to 4.8 min.", "Together these used 4.9 vCPU-hours."]}}